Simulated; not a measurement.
{"formula": "Sr2MgRh4Sb3", "space_group": "P-4m2", "property": "optical response and colour of a metal", "method": {"name": "r²SCAN", "program": "dft", "known_error": "In our tests on 21 metals, its reflectance near 633 nm missed the measured one by 4 percentage points in the median, but by 19 to 28 in copper, TiN and AuAl₂, and in an earlier test by 38 in VN."}, "notes": ["The spectrum is that of independent particles, without local fields or spin–orbit coupling. The free electrons' damping isn't calculated, but taken as 0.1 eV. The transitions between bands are smeared by 0.1 eV, and their lifetimes, which would smooth peaks and dips, are left out.", "A reflectance is a flat surface's at normal incidence, and the colour is that of its mirror reflection in daylight. They and ε are means over polarisations. The film is free-standing and has that mean ε, and the sunlight is AM1.5G. The sphere is far smaller than the wavelength, and a value for a range is a mean over photon energy. The dip is the lowest clear local minimum from 390 to 750 nm, and its place is only rough.", "The lowest plasmon is taken as the first energy at which ε₁ rises through zero with an ε₂ under 2, or under 5 if that zero is sharp. The strongest peak of energy loss can lie far higher. Over 8 eV ε₁ often grazes zero, so the plasmon can be many eV wide, and another zero could have counted. Its energy hasn't been tested against measurement."], "values": {"unscreened_plasma_energy_of_free_electrons_eV": 3.4, "least_unscreened_plasma_energy_over_polarisations_eV": 3.11, "polarisation_of_plasmon_and_onset": "across c", "lowest_plasmon_eV": 13.73, "interband_onset_eV": null, "reflectance_percent": {"450 nm": 47, "550 nm": 55, "633 nm": 52, "650 nm": 52}, "permittivity_at_633_nm": {"ε1": -1.1, "ε2": 16}, "dip_in_reflectance": {"wavelength_nm": 660, "reflectance_percent": 51}, "interband_ε2": {"0.5 eV": 53, "0.75 eV": 38, "1 eV": 32, "1.25 eV": 21, "1.5 eV": 16, "2 eV": 16, "3 eV": 8.0, "5 eV": 5.0}, "plasmonic_quality_−ε1/ε2_at_633_nm": 0.07, "colour_CIELAB": {"L*": 78, "a*": -1, "b*": 7, "C*": 7}, "sunlight_absorbed_by_an_opaque_piece_percent": 43, "daylight_through_a_10_nm_film_percent": 33, "width_of_hyperbolic_range_eV": 0.0, "absorption_of_a_small_sphere_in_water_um2_per_um3": {"400 to 700 nm": 25, "700 to 1350 nm": 6.6}, "mean_interband_ε2_from_800_to_2500_nm": 30}, "structure": {"cell": {"a": 4.412, "c": 11.038}, "sites": [["Sr", "2g", 0, 0.5, 0.2495], ["Mg", "1a", 0, 0, 0], ["Rh", "1c", 0.5, 0.5, 0.5], ["Rh", "1d", 0, 0, 0.5], ["Rh", "2g", 0, 0.5, 0.8673], ["Sb", "1b", 0.5, 0.5, 0], ["Sb", "2g", 0, 0.5, 0.6313]], "relaxed_in": "r²SCAN", "starting_structure": "a calculated one from the Alexandria database"}, "ground_state": {"method": "r²SCAN", "program": "dft", "energy_above_hull_meV_per_atom": 13, "magnetic_order": "none"}, "notes_on_the_results": {"notes": ["The free electrons' plasma energy is 3.40 eV (3.5 across c and 3.1 along c). The plasmon is given for light polarised across c, where the crystal conducts best. That polarisation's ε₁ first rises through zero at 1.19 eV, but with an ε₂ of 18 that is too damped to count as a plasmon. The lowest zero that is sharp, or has little loss, is the plasmon at 13.73 eV.", "For light polarised across c, the ε₂ of the transitions between bands is already over 1 at 0.3 eV, the lowest energy that is looked at, so no onset is given. A clear window, in which it stays under 1 just above the plasmon, is looked for only where the plasmon lies under 5 eV.", "At 633 nm, by axis, ε is 1.4 + 17i across c and −6.2 + 14i along c. Depending on the polarisation, it reflects 49% across c and 59% along c, a contrast of 9 points by the unrounded values.", "The absorption of a small sphere of it in water has no strong, clear peak between 0.5 and 5 eV, but rises to 51 μm² per μm³ by 5 eV. The sphere's plasmon needs ε₁ near −3.5 and a small ε₂.", "From 1.20 eV to 2.05 eV, ε₁ is negative for one polarisation and positive for another, and that is the widest of several such stretches. But to count as hyperbolic it has to be larger in size than ε₂ in both, and no such range is 0.05 eV wide. Within that stretch it comes nearest at 1.56 eV, where ε is 2.7 + 17i across c and −16 + 14i along c."]}, "run_times": {"this_property": ["r²SCAN single point with independent-particle optics (10 atoms, 294 k-points, 147-point k-mesh for the optics, 166 bands, k·p interpolation between the k-points): 1.8 min on 4 vCPUs (AMD EPYC)."]}}